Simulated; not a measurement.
{"formula": "Tl3AgMn2Cl8", "space_group": "P-3m1", "property": "band gap", "method": {"name": "HSE06, without phonons or spin–orbit coupling, but for the values that name the coupling", "program": "dft", "known_error": "In our tests on 44 magnetic insulators of 3d metals, HSE06 missed the measured gap, mostly an edge of absorption, by 0.7 eV on average, and was usually too wide."}, "notes": ["Whether the gap is direct is judged in the zone of the magnetic cell, which is twice as large as the crystal's primitive cell and folds its bands.", "Excitations within a partly filled d shell can absorb light far below this gap.", "That is with the moments along c, and is only an estimate, since a magnet's band edges may be other states in the two methods.", "The remaining notes are on the crystal's structure and ground state.", "r²SCAN+U+rVV10 can choose the wrong magnetic order, or give one to a crystal that really has none."], "caution": "The crystal's structure or ground state is in some doubt; see the notes after the results.", "structure": {"cell": {"a": 7.098, "c": 9.047}, "sites": [["Tl", "1a", 0, 0, 0], ["Tl", "2d", "1/3", "2/3", 0.396], ["Ag", "1b", 0, 0, 0.5], ["Mn", "2d", "1/3", "2/3", 0.8154], ["Cl", "2d", "1/3", "2/3", 0.0701], ["Cl", "6i", 0.1624, 0.8376, 0.6973]], "relaxed_in": "r²SCAN+U+rVV10 (U = 1.7 eV on Mn)", "starting_structure": "a calculated one from the Alexandria database"}, "values": {"band_gap_eV": 4.21, "gap_type": "direct", "least_direct_gap_eV": 4.21, "band_gap_with_spin_orbit_eV": 3.77, "sizes_of_the_largest_moments_within_atomic_spheres_μB": {"Mn": 4.28}}, "ground_state": {"method": "r²SCAN+U+rVV10", "program": "dft", "energy_above_hull_meV_per_atom": 90, "band_gap_eV": 3.36, "band_gap_with_spin_orbit_eV": 2.92, "magnetic_order": "antiferromagnetic"}, "notes_on_the_results": {"notes": ["The gap with spin–orbit coupling is HSE06's, less the 0.44 eV that the coupling takes from the gap in r²SCAN+U+rVV10 on this structure.", "The remaining notes are on the crystal's structure and ground state.", "The ground state's band edges weren't searched for again with spin–orbit coupling, so its gap with that may be too wide."]}, "run_times": {"this_property": ["HSE06 single point with band energies (28 atoms, 8 k-points, bands at 8 k-points, spin-polarised): 2.7 min on 32 vCPUs (Intel Xeon)."]}}